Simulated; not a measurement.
{"formula": "LaZrPt", "space_group": "P4/nmm", "property": "relaxed structure and formation energy", "method": {"name": "r²SCAN", "program": "dft", "known_error": "On alloys and other crystals with few anions or none in our tests, it missed measured formation enthalpies by 0.05 eV per atom and volumes by 1.5% on average. Its competing phases and elements may have used one too. Put on one zero, their energies agreed within 0.13 meV per atom in nine of ten, but about one magnetic run in fifty ended in another state."}, "notes": ["A learned potential took the relaxation's first steps, and DFT finished it. No distortion of lower symmetry was looked for, except any that an order of spins or orbitals brings, so the crystal may be unstable against one.", "The values with spin–orbit coupling rest on a further run, with no atom moved. All the others leave it out.", "The hull is built from a list of measured and predicted phases of these elements, in the same method. Most of those were relaxed by a learned potential and then loosely by DFT, which in a few left the potential's cell as it was.", "In our tests the cohesive energies of 22 transition metals missed by 0.4 eV per atom on average, and a compound carries its elements' errors in proportion.", "The states at the Fermi level are averaged over about 0.1 eV.", "The formation energy is relative to double hcp La, ω-Zr (lower in r²SCAN than its usual form) and fcc Pt.", "Our list of phases has no other structure of this formula, so none was compared."], "values": {"formation_energy_eV_per_atom": -0.91, "energy_above_hull_meV_per_atom": 0, "cohesive_energy_eV_per_atom": 6.01, "band_gap_eV": 0.0, "states_at_fermi_level_per_eV_per_atom": 0.78, "unenhanced_sommerfeld_coefficient_mJ_per_K2_per_mol_of_atoms": 1.84, "density_g_per_cm3": 9.07, "volume_Å3_per_atom": 25.94, "magnetic_order": "none", "formation_energy_with_spin_orbit_eV_per_atom": -0.912, "band_gap_with_spin_orbit_eV": 0.0, "states_at_fermi_level_with_spin_orbit_per_eV_per_atom": 0.81, "dimensions_of_bonding": 3, "is_polar": false, "nearest_neighbours_Å": {"Zr–Pt": 2.72, "La–Pt": 2.94}, "neighbours": {"La": "5 Pt (1 at 2.94 and 4 at 3.61 Å), 4 Zr at 3.54 Å and 4 La at 3.74 Å", "Zr": "4 Pt at 2.72 Å, 4 Zr at 3.37 Å and 4 La at 3.54 Å [distorted cuboctahedron]", "Pt": "4 Zr at 2.72 Å and 5 La (1 at 2.94 and 4 at 3.61 Å)"}, "lowest_mixture_of_other_formulas": [{"formula": "Zr2Pt", "space_group": "I4/mcm", "share_of_atoms": 0.5, "formation_energy_eV_per_atom": -0.825, "structure_is_by_analogy": true}, {"formula": "La7Pt3", "space_group": "P6_3mc", "share_of_atoms": 0.37, "formation_energy_eV_per_atom": -0.844, "structure_is_from": "the Materials Project"}, {"formula": "La4Pt3", "space_group": "R-3c", "share_of_atoms": 0.13, "formation_energy_eV_per_atom": -1.126, "structure_is_from": "Alexandria"}], "energy_above_that_mixture_meV_per_atom": -39}, "structure": {"origin_choice": 2, "cell": {"a": 4.76, "c": 6.87}, "sites": [["La", "2c", 0.25, 0.25, 0.3813], ["Zr", "2a", 0.75, 0.25, 0], ["Pt", "2c", 0.25, 0.25, 0.8097]], "relaxed_in": "r²SCAN", "before_relaxation": {"source": "a calculated one from the Alexandria database", "space_group": "P4/nmm", "origin_choice": 2, "cell": {"a": 4.759, "c": 6.908}, "sites": [["La", "2c", 0.25, 0.25, 0.38], ["Zr", "2a", 0.75, 0.25, 0], ["Pt", "2c", 0.25, 0.25, 0.8059]]}}, "notes_on_the_results": {"notes": ["The relaxed crystal is itself among the listed phases, one from Alexandria.", "No lower state came from starting with parallel or opposed spins."]}, "run_times": {"relaxation_and_ground_state": ["The learned potential PET-MAD, first guess at the structure, which DFT may not use (6 atoms): 22 s on 4 vCPUs (AMD EPYC).", "r²SCAN single point, 12 runs: from 9 s (6 atoms, 216 k-points, light settings) to 39 s (12 atoms, 128 k-points, spin-polarised, light settings) on 4 vCPUs (AMD EPYC), summing to 4.2 min.", "r²SCAN relaxation (6 atoms, 256 k-points, 5 steps): 14 s on 4 vCPUs (AMD EPYC).", "r²SCAN single point with band energies (6 atoms, 256 k-points, bands at 157 k-points): 15 s on 4 vCPUs (AMD EPYC).", "r²SCAN single point with density of states (6 atoms, 108 k-points, 864-point k-mesh for the density of states): 13 s on 4 vCPUs (AMD EPYC).", "r²SCAN+SOC single point with density of states (6 atoms, 108 k-points, 864-point k-mesh for the density of states): 20 s on 16 vCPUs (AMD EPYC).", "Together these used 26 vCPU-minutes."]}}